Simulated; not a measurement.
{"formula": "SrPd2F6", "space_group": "C2/m", "property": "Bader charges", "method": {"name": "r²SCAN+rVV10, with Bader's analysis of the density", "program": "our DFT code", "known_error": "In our tests on over 100 crystals, our DFT code's and VASP's mean charges of an element differed by 0.01 e in the median, and by about 0.3 e at most, in perchlorates, where our DFT code's match a calculation with all the electrons."}, "notes": ["A Bader charge is not an oxidation state: in a salt it's usually smaller, and in an alloy it also counts how the atoms share the space.", "Our own script averages the atoms' charges, and gives any maximum of the density on a bond between two like atoms of a non-metal or metalloid to those atoms."], "caution": "The crystal's structure or ground state is in some doubt; see the notes after the results.", "structure": {"cell": {"a": 12.761, "b": 4.03, "c": 5.48, "beta": 94.3}, "sites": [["Sr", "2a", 0, 0, 0], ["Pd", "4i", 0.2814, 0, 0.738], ["F", "4i", 0.1292, 0, 0.7015], ["F", "4i", 0.2056, 0, 0.216], ["F", "4i", 0.4358, 0, 0.781]], "relaxed_in": "r²SCAN+rVV10", "starting_structure": "a calculated one from the Alexandria database"}, "values": {"mean_charges_e": {"Sr": 1.74, "Pd": 1.16, "F": -0.68}, "mean_basin_volumes_Å3": {"Sr": 16.7, "Pd": 16.4, "F": 15.0}}, "ground_state": {"method": "r²SCAN+rVV10", "program": "our DFT code", "energy_above_hull_meV_per_atom": 137, "magnetic_order": "none"}, "notes_on_the_results": {"notes": ["The remaining notes are on the crystal's structure and ground state.", "In our tests on compounds of Rh, Ir, Pd, Pt or Au with oxygen or a halogen, so narrow a gap in r²SCAN+rVV10 was typically 45 to 65% narrower than HSE06's, which may itself be too wide."]}, "run_times": {"this_property": ["Our DFT code, r²SCAN+rVV10 single point with Bader charges (9 atoms, 270 k-points): 20 s on 4 vCPUs (AMD EPYC)."]}}